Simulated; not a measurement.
{"material": "amorphous GaScO₃ on 4H-SiC", "family": "amorphous insulators on GaN and silicon carbide", "design": {"channel": "4H-SiC", "host": "Ga", "guest": "Sc", "share": 0.5, "nitrogen": 0}, "what": "one periodic stack of amorphous GaScO₃ and 4H-SiC(0001), with two interfaces", "formula": "Ga21Sc21C120H24O75Si120", "method": "Quenched from the melt with the learned potential PET-MAD, and partly relaxed in r²SCAN with the channel's inner planes held. The barriers use this stack's line-up, HSE06 edges for the channel, and dielectric-dependent PBE0 edges for the vibrating glass. The channel is two mirrored halves, whose backs are capped with hydrogen and face each other across a gap.", "check_against_measurements": {"summary": "Barriers for holes were compared with 18 photoemission values from three groups, mostly of simple oxides on GaN. A change of insulator within one group's values was 0.63 eV off, against 1.03 eV for predicting no change, but among the metal oxides alone it was hardly better than predicting no change. Barriers for electrons failed the same check (1.6 eV off, no better than no change), and oxynitrides, the interface's own dipole and the other properties are unchecked.", "properties": {"barrier for holes": {"bar": "missed, with an error in a change of 0.63 eV, where 0.5 was allowed and predicting no change gives 1.03", "least_change_taken_as_resolved": "0.65 eV"}}, "failed": {"barrier for electrons": "an error in a change of 1.63 eV, against a bar of 0.50 and 1.60 for predicting no change"}}, "known_limit": "Against 12 measured cases on GaN and SiC, ten of this method's conduction edges were within about 0.8 eV, as often high as low. MgO's was about 3 eV too low, and that of an oxide of Al and Ti 1.5 eV too high. So a change in the barrier for electrons between insulators was no better than predicting none.", "caveats": ["By our own rule, a cell is partly crystallised if its cations' strongest Bragg peak is over half a perfect crystal's. Glassy ones have 0.15 to 0.4 of it, and some lie between.", "The hybrid's gaps of these glasses can miss those of real films by about 2 eV either way. Silica's is 9.9 eV against a measured 8.9 (Afanas'ev and Stesmans, 2000), and MgO's barriers on GaN are 2.3 eV for holes and 0.1 for electrons, against a measured 1.2 and 2.8 (Supardan and colleagues, 2019)."], "quench_ps": 14.1, "partly_crystallised": false, "strongest_bragg_peak_of_the_cations": 0.308, "barriers_ev": {"electrons": 0.344, "holes": 1.954}, "r2scan_gap_at_one_k_point_ev": 3.029, "largest_force_left_ev_angstrom": 0.102, "structure_from_learned_potential": {"lattice_angstrom": [[9.228, 5.328, 0.0], [-9.228, 5.328, 0.0], [0.0, 0.0, 43.196]], "sites_fractional": [["Si", 0.9977, 0.4999, 0.6341], ["Si", 0.1637, 0.832, 0.6347], ["Si", 0.0009, 0.9989, 0.6345], ["Si", 0.1655, 0.3301, 0.635], ["Si", 0.3303, 0.6641, 0.6336], ["Si", 0.3306, 0.1653, 0.6356], ["Si", 0.5023, 0.5043, 0.6363], ["Si", 0.6663, 0.8335, 0.6342], ["Si", 0.4977, 0.999, 0.6341], ["Si", 0.6645, 0.3353, 0.6356], ["Si", 0.8336, 0.6675, 0.634], ["Si", 0.83, 0.1677, 0.6327], ["C", 0.1643, 0.6663, 0.6198], ["C", 0.3315, 0.9993, 0.6206], ["C", 0.1662, 0.1652, 0.62], ["C", 0.3333, 0.4979, 0.6205], ["C", 0.4994, 0.8331, 0.6198], ["C", 0.4974, 0.3341, 0.6213], ["C", 0.667, 0.6678, 0.6203], ["C", 0.8332, 0.0005, 0.6202], ["C", 0.6628, 0.1676, 0.6198], ["C", 0.831, 0.4998, 0.6199], ["C", 0.9987, 0.8323, 0.6194], ["C", 0.9997, 0.3336, 0.6199], ["Si", 0.166, 0.6666, 0.5762], ["Si", 0.3329, 0.9999, 0.5764], ["Si", 0.1668, 0.1665, 0.5763], ["Si", 0.3336, 0.4992, 0.5766], ["Si", 0.5001, 0.8335, 0.5761], ["Si", 0.4993, 0.3336, 0.5769], ["Si", 0.6665, 0.6667, 0.5762], ["Si", 0.8334, 0.9999, 0.5762], ["Si", 0.6656, 0.1672, 0.5761], ["Si", 0.8328, 0.4999, 0.5762], ["Si", 0.9997, 0.833, 0.576], ["Si", 0.0002, 0.3335, 0.5761], ["C", 0.1667, 0.5, 0.5617], ["C", 0.3333, 0.8333, 0.5617], ["C", 0.1667, 1.0, 0.5617], ["C", 0.3333, 0.3333, 0.5617], ["C", 0.5, 0.6667, 0.5617], ["C", 0.5, 0.1667, 0.5617], ["C", 0.6667, 0.5, 0.5617], ["C", 0.8333, 0.8333, 0.5617], ["C", 0.6667, 1.0, 0.5617], ["C", 0.8333, 0.3333, 0.5617], ["C", 0.0, 0.6667, 0.5617], ["C", 0.0, 0.1667, 0.5617], ["Si", 0.1667, 0.5, 0.5178], ["Si", 0.3333, 0.8333, 0.5178], ["Si", 0.1667, 1.0, 0.5178], ["Si", 0.3333, 0.3333, 0.5178], ["Si", 0.5, 0.6667, 0.5178], ["Si", 0.5, 0.1667, 0.5178], ["Si", 0.6667, 0.5, 0.5178], ["Si", 0.8333, 0.8333, 0.5178], ["Si", 0.6667, 1.0, 0.5178], ["Si", 0.8333, 0.3333, 0.5178], ["Si", 0.0, 0.6667, 0.5178], ["Si", 0.0, 0.1667, 0.5178], ["C", 0.1667, 0.6667, 0.5032], ["C", 0.3333, 0.0, 0.5032], ["C", 0.1667, 0.1667, 0.5032], ["C", 0.3333, 0.5, 0.5032], ["C", 0.5, 0.8333, 0.5032], ["C", 0.5, 0.3333, 0.5032], ["C", 0.6667, 0.6667, 0.5032], ["C", 0.8333, 0.0, 0.5032], ["C", 0.6667, 0.1667, 0.5032], ["C", 0.8333, 0.5, 0.5032], ["C", 0.0, 0.8333, 0.5032], ["C", 0.0, 0.3333, 0.5032], ["Si", 0.1667, 0.6667, 0.4595], ["Si", 0.3333, 0.0, 0.4595], ["Si", 0.1667, 0.1667, 0.4595], ["Si", 0.3333, 0.5, 0.4595], ["Si", 0.5, 0.8333, 0.4595], ["Si", 0.5, 0.3333, 0.4595], ["Si", 0.6667, 0.6667, 0.4595], ["Si", 0.8333, 0.0, 0.4595], ["Si", 0.6667, 0.1667, 0.4595], ["Si", 0.8333, 0.5, 0.4595], ["Si", 0.0, 0.8333, 0.4595], ["Si", 0.0, 0.3333, 0.4595], ["C", 1.0, 0.5, 0.4451], ["C", 0.1667, 0.8333, 0.4451], ["C", 0.0, 0.0, 0.4451], ["C", 0.1667, 0.3333, 0.4451], ["C", 0.3333, 0.6667, 0.4451], ["C", 0.3333, 0.1667, 0.4451], ["C", 0.5, 0.5, 0.4451], ["C", 0.6667, 0.8333, 0.4451], ["C", 0.5, 1.0, 0.4451], ["C", 0.6667, 0.3333, 0.4451], ["C", 0.8333, 0.6667, 0.4451], ["C", 0.8333, 0.1667, 0.4451], ["Si", 1.0, 0.5, 0.4013], ["Si", 0.1667, 0.8333, 0.4013], ["Si", 0.0, 0.0, 0.4013], ["Si", 0.1667, 0.3333, 0.4013], ["Si", 0.3333, 0.6667, 0.4013], ["Si", 0.3333, 0.1667, 0.4013], ["Si", 0.5, 0.5, 0.4013], ["Si", 0.6667, 0.8333, 0.4013], ["Si", 0.5, 1.0, 0.4013], ["Si", 0.6667, 0.3333, 0.4013], ["Si", 0.8333, 0.6667, 0.4013], ["Si", 0.8333, 0.1667, 0.4013], ["C", 0.1667, 0.6667, 0.3867], ["C", 0.3333, 0.0, 0.3867], ["C", 0.1667, 0.1667, 0.3867], ["C", 0.3333, 0.5, 0.3867], ["C", 0.5, 0.8333, 0.3867], ["C", 0.5, 0.3333, 0.3867], ["C", 0.6667, 0.6667, 0.3867], ["C", 0.8333, 0.0, 0.3867], ["C", 0.6667, 0.1667, 0.3867], ["C", 0.8333, 0.5, 0.3867], ["C", 0.0, 0.8333, 0.3867], ["C", 0.0, 0.3333, 0.3867], ["H", 0.1667, 0.6667, 0.3619], ["H", 0.3333, 0.0, 0.3619], ["H", 0.1667, 0.1667, 0.3619], ["H", 0.3333, 0.5, 0.3619], ["H", 0.5, 0.8333, 0.3619], ["H", 0.5, 0.3333, 0.3619], ["H", 0.6667, 0.6667, 0.3619], ["H", 0.8333, 0.0, 0.3619], ["H", 0.6667, 0.1667, 0.3619], ["H", 0.8333, 0.5, 0.3619], ["H", 0.0, 0.8333, 0.3619], ["H", 0.0, 0.3333, 0.3619], ["Si", 0.9971, 0.5036, 0.9992], ["Si", 0.1643, 0.8386, 0.9995], ["Si", 0.0067, 0.0077, 0.9983], ["Si", 0.1666, 0.3382, 0.0004], ["Si", 0.3323, 0.6691, 0.999], ["Si", 0.3364, 0.1729, 0.9992], ["Si", 0.5018, 0.5063, 0.0003], ["Si", 0.6681, 0.8385, 0.9994], ["Si", 0.4997, 0.0013, 1.0], ["Si", 0.667, 0.3372, 0.0003], ["Si", 0.8326, 0.6711, 0.0008], ["Si", 0.8328, 0.1704, 0.0002], ["C", 0.166, 0.6707, 0.0134], ["C", 0.3335, 0.0039, 0.0138], ["C", 0.1699, 0.1719, 0.0142], ["C", 0.3337, 0.504, 0.0144], ["C", 0.5, 0.8349, 0.0142], ["C", 0.501, 0.3379, 0.0141], ["C", 0.6669, 0.672, 0.0148], ["C", 0.8366, 0.0043, 0.0133], ["C", 0.666, 0.1689, 0.0145], ["C", 0.8322, 0.5035, 0.0149], ["C", 1.0, 0.8388, 0.0142], ["C", 0.999, 0.3369, 0.0144], ["Si", 0.1665, 0.6674, 0.0577], ["Si", 0.3331, 0.0005, 0.0579], ["Si", 0.1673, 0.1675, 0.058], ["Si", 0.3335, 0.501, 0.0582], ["Si", 0.5, 0.8334, 0.0581], ["Si", 0.5, 0.3339, 0.0581], ["Si", 0.6665, 0.6675, 0.0584], ["Si", 0.8342, 0.0005, 0.0578], ["Si", 0.6666, 0.1669, 0.0583], ["Si", 0.8332, 0.5004, 0.0584], ["Si", 0.0001, 0.8345, 0.0581], ["Si", 0.9998, 0.334, 0.0581], ["C", 0.1667, 0.5, 0.0727], ["C", 0.3333, 0.8333, 0.0727], ["C", 0.1667, 1.0, 0.0727], ["C", 0.3333, 0.3333, 0.0727], ["C", 0.5, 0.6667, 0.0727], ["C", 0.5, 0.1667, 0.0727], ["C", 0.6667, 0.5, 0.0727], ["C", 0.8333, 0.8333, 0.0727], ["C", 0.6667, 1.0, 0.0727], ["C", 0.8333, 0.3333, 0.0727], ["C", 0.0, 0.6667, 0.0727], ["C", 0.0, 0.1667, 0.0727], ["Si", 0.1667, 0.5, 0.1166], ["Si", 0.3333, 0.8333, 0.1166], ["Si", 0.1667, 1.0, 0.1166], ["Si", 0.3333, 0.3333, 0.1166], ["Si", 0.5, 0.6667, 0.1166], ["Si", 0.5, 0.1667, 0.1166], ["Si", 0.6667, 0.5, 0.1166], ["Si", 0.8333, 0.8333, 0.1166], ["Si", 0.6667, 1.0, 0.1166], ["Si", 0.8333, 0.3333, 0.1166], ["Si", 0.0, 0.6667, 0.1166], ["Si", 0.0, 0.1667, 0.1166], ["C", 0.1667, 0.6667, 0.1312], ["C", 0.3333, 0.0, 0.1312], ["C", 0.1667, 0.1667, 0.1312], ["C", 0.3333, 0.5, 0.1312], ["C", 0.5, 0.8333, 0.1312], ["C", 0.5, 0.3333, 0.1312], ["C", 0.6667, 0.6667, 0.1312], ["C", 0.8333, 0.0, 0.1312], ["C", 0.6667, 0.1667, 0.1312], ["C", 0.8333, 0.5, 0.1312], ["C", 0.0, 0.8333, 0.1312], ["C", 0.0, 0.3333, 0.1312], ["Si", 0.1667, 0.6667, 0.1749], ["Si", 0.3333, 0.0, 0.1749], ["Si", 0.1667, 0.1667, 0.1749], ["Si", 0.3333, 0.5, 0.1749], ["Si", 0.5, 0.8333, 0.1749], ["Si", 0.5, 0.3333, 0.1749], ["Si", 0.6667, 0.6667, 0.1749], ["Si", 0.8333, 0.0, 0.1749], ["Si", 0.6667, 0.1667, 0.1749], ["Si", 0.8333, 0.5, 0.1749], ["Si", 0.0, 0.8333, 0.1749], ["Si", 0.0, 0.3333, 0.1749], ["C", 1.0, 0.5, 0.1893], ["C", 0.1667, 0.8333, 0.1893], ["C", 0.0, 0.0, 0.1893], ["C", 0.1667, 0.3333, 0.1893], ["C", 0.3333, 0.6667, 0.1893], ["C", 0.3333, 0.1667, 0.1893], ["C", 0.5, 0.5, 0.1893], ["C", 0.6667, 0.8333, 0.1893], ["C", 0.5, 1.0, 0.1893], ["C", 0.6667, 0.3333, 0.1893], ["C", 0.8333, 0.6667, 0.1893], ["C", 0.8333, 0.1667, 0.1893], ["Si", 1.0, 0.5, 0.2332], ["Si", 0.1667, 0.8333, 0.2332], ["Si", 0.0, 0.0, 0.2332], ["Si", 0.1667, 0.3333, 0.2332], ["Si", 0.3333, 0.6667, 0.2332], ["Si", 0.3333, 0.1667, 0.2332], ["Si", 0.5, 0.5, 0.2332], ["Si", 0.6667, 0.8333, 0.2332], ["Si", 0.5, 1.0, 0.2332], ["Si", 0.6667, 0.3333, 0.2332], ["Si", 0.8333, 0.6667, 0.2332], ["Si", 0.8333, 0.1667, 0.2332], ["C", 0.1667, 0.6667, 0.2478], ["C", 0.3333, 0.0, 0.2478], ["C", 0.1667, 0.1667, 0.2478], ["C", 0.3333, 0.5, 0.2478], ["C", 0.5, 0.8333, 0.2478], ["C", 0.5, 0.3333, 0.2478], ["C", 0.6667, 0.6667, 0.2478], ["C", 0.8333, 0.0, 0.2478], ["C", 0.6667, 0.1667, 0.2478], ["C", 0.8333, 0.5, 0.2478], ["C", 0.0, 0.8333, 0.2478], ["C", 0.0, 0.3333, 0.2478], ["H", 0.1667, 0.6667, 0.2725], ["H", 0.3333, 0.0, 0.2725], ["H", 0.1667, 0.1667, 0.2725], ["H", 0.3333, 0.5, 0.2725], ["H", 0.5, 0.8333, 0.2725], ["H", 0.5, 0.3333, 0.2725], ["H", 0.6667, 0.6667, 0.2725], ["H", 0.8333, 0.0, 0.2725], ["H", 0.6667, 0.1667, 0.2725], ["H", 0.8333, 0.5, 0.2725], ["H", 0.0, 0.8333, 0.2725], ["H", 0.0, 0.3333, 0.2725], ["O", 0.407, 0.2433, 0.7925], ["Ga", 0.8755, 0.1389, 0.8667], ["Sc", 0.31, 0.8305, 0.9352], ["O", 0.2181, 0.394, 0.7982], ["Sc", 0.003, 0.1836, 0.9327], ["O", 0.9116, 0.769, 0.8435], ["O", 0.5076, 0.521, 0.9622], ["Ga", 0.221, 0.3577, 0.7563], ["O", 0.6671, 0.8382, 0.6729], ["O", 0.3313, 0.7978, 0.7269], ["O", 0.8375, 0.0015, 0.8343], ["O", 0.1782, 0.4825, 0.73], ["Ga", 0.4794, 0.3073, 0.8305], ["O", 0.1574, 0.8467, 0.9613], ["Sc", 0.3281, 0.4966, 0.9335], ["O", 0.9719, 0.5081, 0.8444], ["O", 0.6625, 0.5075, 0.726], ["Ga", 0.0985, 0.4607, 0.8213], ["Sc", 0.6694, 0.0362, 0.8158], ["O", 0.3212, 0.6591, 0.6704], ["O", 0.2678, 0.6266, 0.8372], ["O", 0.0299, 0.03, 0.9602], ["Ga", 0.6579, 0.6832, 0.7044], ["Sc", 0.7046, 0.3243, 0.8747], ["O", 0.8486, 0.6409, 0.7873], ["O", 0.2575, 0.5247, 0.8938], ["Sc", 0.1428, 0.1464, 0.7078], ["Ga", 0.4924, 0.1625, 0.7699], ["O", 0.664, 0.3495, 0.6736], ["O", 0.6824, 0.3305, 0.7775], ["O", 0.5739, 0.5716, 0.7899], ["Ga", 0.8763, 0.5932, 0.8276], ["O", 0.9381, 0.9223, 0.785], ["O", 0.4897, 0.9075, 0.844], ["O", 0.8652, 0.3612, 0.7271], ["O", 0.4724, 0.8879, 0.9027], ["Sc", 0.9952, 0.3269, 0.6982], ["O", 0.9554, 0.1423, 0.7158], ["O", 0.3563, 0.0497, 0.9128], ["O", 0.8513, 0.1654, 0.7848], ["O", 0.9845, 0.4897, 0.672], ["Ga", 0.6731, 0.5019, 0.7693], ["O", 0.3918, 0.4022, 0.8497], ["O", 0.14, 0.0999, 0.8449], ["O", 0.8388, 0.6722, 0.6729], ["O", 0.9911, 0.6785, 0.7292], ["O", 0.3524, 0.6976, 0.7808], ["Ga", 0.8376, 0.3551, 0.9366], ["Ga", 0.0813, 0.9161, 0.8614], ["O", 0.3254, 0.3293, 0.726], ["Ga", 0.4116, 0.9987, 0.8729], ["O", 0.6652, 0.1946, 0.9146], ["O", 0.5732, 0.6909, 0.8456], ["Ga", 0.5105, 0.8398, 0.7564], ["Sc", 0.7573, 0.7897, 0.8136], ["Sc", 0.6105, 0.5586, 0.8792], ["O", 0.7759, 0.6918, 0.906], ["O", 0.1375, 0.9611, 0.7254], ["Sc", 0.0672, 0.5197, 0.8872], ["Sc", 0.1495, 0.6491, 0.755], ["O", 0.3458, 0.1806, 0.9605], ["Ga", 0.6683, 0.0043, 0.6906], ["Ga", 0.8513, 0.3241, 0.7686], ["O", 0.3281, 0.6667, 0.9605], ["Sc", 0.4868, 0.3296, 0.7027], ["O", 0.4917, 0.9998, 0.7851], ["Ga", 0.5119, 0.2303, 0.9313], ["Ga", 0.667, 0.6818, 0.9402], ["O", 0.8293, 0.1704, 0.9617], ["Ga", 0.9902, 0.8299, 0.6974], ["Sc", 0.3157, 0.8308, 0.8134], ["O", 0.1541, 0.3147, 0.6726], ["O", 0.5008, 0.996, 0.6728], ["Sc", 0.4137, 0.5738, 0.8111], ["O", 0.2374, 0.8943, 0.8507], ["O", 0.8153, 0.1666, 0.6706], ["O", 0.5024, 0.1809, 0.8551], ["O", 0.0113, 0.9911, 0.6721], ["O", 0.6714, 0.8424, 0.9607], ["O", 0.1657, 0.3441, 0.9626], ["Ga", 0.0036, 0.814, 0.763], ["O", 0.5558, 0.3751, 0.9027], ["O", 0.0178, 0.4805, 0.7844], ["Sc", 0.8515, 0.008, 0.7511], ["O", 0.6824, 0.4657, 0.8426], ["O", 0.0587, 0.2949, 0.849], ["O", 0.0574, 0.9128, 0.9039], ["O", 0.9803, 0.5023, 0.9618], ["O", 0.8646, 0.4929, 0.9042], ["O", 0.825, 0.677, 0.9632], ["Sc", 0.3248, 0.965, 0.7049], ["Sc", 0.6563, 0.005, 0.9297], ["O", 0.972, 0.3278, 0.9101], ["O", 0.4979, 0.9907, 0.9621], ["O", 0.5214, 0.5202, 0.6746], ["O", 0.1582, 0.837, 0.6726], ["O", 0.0937, 0.1633, 0.762], ["O", 0.6588, 0.9901, 0.7317], ["O", 0.5159, 0.6421, 0.9095], ["O", 0.4603, 0.1507, 0.7281], ["O", 0.6606, 0.8729, 0.7856], ["O", 0.6671, 0.3333, 0.9621], ["Ga", 0.2148, 0.2757, 0.8674], ["O", 0.1542, 0.8028, 0.783], ["Sc", 0.8376, 0.5026, 0.7024], ["Sc", 0.0374, 0.1328, 0.8072], ["Sc", 0.9584, 0.7034, 0.9243], ["O", 0.1948, 0.2282, 0.9092], ["O", 0.5125, 0.6856, 0.7281], ["O", 0.8324, 0.0426, 0.9039], ["Sc", 0.4313, 0.7157, 0.8738], ["Ga", 0.3403, 0.6322, 0.7097], ["O", 0.1466, 0.7101, 0.9073], ["Ga", 0.192, 0.0574, 0.9299], ["O", 0.3286, 0.1615, 0.6743], ["O", 0.8336, 0.8203, 0.7241], ["O", 0.7571, 0.1968, 0.8495]]}, "structure_after_r2scan": {"lattice_angstrom": [[9.228, 5.328, 0.0], [-9.228, 5.328, 0.0], [0.0, 0.0, 43.196]], "sites_fractional": [["Si", 0.9985, 0.4976, 0.6341], ["Si", 0.1644, 0.8299, 0.6347], ["Si", 0.0012, 0.9965, 0.6344], ["Si", 0.1662, 0.3281, 0.6348], ["Si", 0.3309, 0.662, 0.634], ["Si", 0.3313, 0.1634, 0.6355], ["Si", 0.5029, 0.5022, 0.6363], ["Si", 0.6664, 0.8311, 0.634], ["Si", 0.4983, 0.9967, 0.6342], ["Si", 0.6655, 0.3332, 0.6356], ["Si", 0.8343, 0.6655, 0.634], ["Si", 0.8302, 0.1649, 0.6329], ["C", 0.1651, 0.6644, 0.6199], ["C", 0.3323, 0.9976, 0.6207], ["C", 0.1666, 0.1633, 0.6199], ["C", 0.3339, 0.4965, 0.6207], ["C", 0.4993, 0.8309, 0.6199], ["C", 0.4983, 0.3324, 0.6214], ["C", 0.6676, 0.666, 0.6204], ["C", 0.8337, 0.9985, 0.6202], ["C", 0.6636, 0.1657, 0.6199], ["C", 0.832, 0.4983, 0.62], ["C", 0.9992, 0.8303, 0.6195], ["C", 0.9998, 0.3313, 0.62], ["Si", 0.1661, 0.6662, 0.5763], ["Si", 0.3332, 0.9996, 0.5765], ["Si", 0.1669, 0.1661, 0.5763], ["Si", 0.3336, 0.4988, 0.5766], ["Si", 0.4999, 0.8329, 0.5762], ["Si", 0.4993, 0.3331, 0.5769], ["Si", 0.6666, 0.6663, 0.5763], ["Si", 0.8336, 0.9996, 0.5762], ["Si", 0.6657, 0.1667, 0.5762], ["Si", 0.8329, 0.4996, 0.5763], ["Si", 0.9999, 0.8326, 0.5761], ["Si", 0.0002, 0.333, 0.5762], ["C", 0.1667, 0.5, 0.5617], ["C", 0.3333, 0.8333, 0.5617], ["C", 0.1667, 1.0, 0.5617], ["C", 0.3333, 0.3333, 0.5617], ["C", 0.5, 0.6667, 0.5617], ["C", 0.5, 0.1667, 0.5617], ["C", 0.6667, 0.5, 0.5617], ["C", 0.8333, 0.8333, 0.5617], ["C", 0.6667, 1.0, 0.5617], ["C", 0.8333, 0.3333, 0.5617], ["C", 0.0, 0.6667, 0.5617], ["C", 0.0, 0.1667, 0.5617], ["Si", 0.1667, 0.5, 0.5178], ["Si", 0.3333, 0.8333, 0.5178], ["Si", 0.1667, 1.0, 0.5178], ["Si", 0.3333, 0.3333, 0.5178], ["Si", 0.5, 0.6667, 0.5178], ["Si", 0.5, 0.1667, 0.5178], ["Si", 0.6667, 0.5, 0.5178], ["Si", 0.8333, 0.8333, 0.5178], ["Si", 0.6667, 1.0, 0.5178], ["Si", 0.8333, 0.3333, 0.5178], ["Si", 0.0, 0.6667, 0.5178], ["Si", 0.0, 0.1667, 0.5178], ["C", 0.1667, 0.6667, 0.5032], ["C", 0.3333, 0.0, 0.5032], ["C", 0.1667, 0.1667, 0.5032], ["C", 0.3333, 0.5, 0.5032], ["C", 0.5, 0.8333, 0.5032], ["C", 0.5, 0.3333, 0.5032], ["C", 0.6667, 0.6667, 0.5032], ["C", 0.8333, 0.0, 0.5032], ["C", 0.6667, 0.1667, 0.5032], ["C", 0.8333, 0.5, 0.5032], ["C", 0.0, 0.8333, 0.5032], ["C", 0.0, 0.3333, 0.5032], ["Si", 0.1667, 0.6667, 0.4595], ["Si", 0.3333, 0.0, 0.4595], ["Si", 0.1667, 0.1667, 0.4595], ["Si", 0.3333, 0.5, 0.4595], ["Si", 0.5, 0.8333, 0.4595], ["Si", 0.5, 0.3333, 0.4595], ["Si", 0.6667, 0.6667, 0.4595], ["Si", 0.8333, 0.0, 0.4595], ["Si", 0.6667, 0.1667, 0.4595], ["Si", 0.8333, 0.5, 0.4595], ["Si", 0.0, 0.8333, 0.4595], ["Si", 0.0, 0.3333, 0.4595], ["C", 1.0, 0.5, 0.4451], ["C", 0.1667, 0.8333, 0.4451], ["C", 0.0, 0.0, 0.4451], ["C", 0.1667, 0.3333, 0.4451], ["C", 0.3333, 0.6667, 0.4451], ["C", 0.3333, 0.1667, 0.4451], ["C", 0.5, 0.5, 0.4451], ["C", 0.6667, 0.8333, 0.4451], ["C", 0.5, 1.0, 0.4451], ["C", 0.6667, 0.3333, 0.4451], ["C", 0.8333, 0.6667, 0.4451], ["C", 0.8333, 0.1667, 0.4451], ["Si", 1.0, 0.5, 0.4013], ["Si", 0.1667, 0.8333, 0.4013], ["Si", 0.0, 0.0, 0.4013], ["Si", 0.1667, 0.3333, 0.4013], ["Si", 0.3333, 0.6667, 0.4013], ["Si", 0.3333, 0.1667, 0.4013], ["Si", 0.5, 0.5, 0.4013], ["Si", 0.6667, 0.8333, 0.4013], ["Si", 0.5, 1.0, 0.4013], ["Si", 0.6667, 0.3333, 0.4013], ["Si", 0.8333, 0.6667, 0.4013], ["Si", 0.8333, 0.1667, 0.4013], ["C", 0.1667, 0.6667, 0.3867], ["C", 0.3333, 0.0, 0.3867], ["C", 0.1667, 0.1667, 0.3867], ["C", 0.3333, 0.5, 0.3867], ["C", 0.5, 0.8333, 0.3867], ["C", 0.5, 0.3333, 0.3867], ["C", 0.6667, 0.6667, 0.3867], ["C", 0.8333, 0.0, 0.3867], ["C", 0.6667, 0.1667, 0.3867], ["C", 0.8333, 0.5, 0.3867], ["C", 0.0, 0.8333, 0.3867], ["C", 0.0, 0.3333, 0.3867], ["H", 0.1667, 0.6667, 0.3619], ["H", 0.3333, 0.0, 0.3619], ["H", 0.1667, 0.1667, 0.3619], ["H", 0.3333, 0.5, 0.3619], ["H", 0.5, 0.8333, 0.3619], ["H", 0.5, 0.3333, 0.3619], ["H", 0.6667, 0.6667, 0.3619], ["H", 0.8333, 0.0, 0.3619], ["H", 0.6667, 0.1667, 0.3619], ["H", 0.8333, 0.5, 0.3619], ["H", 0.0, 0.8333, 0.3619], ["H", 0.0, 0.3333, 0.3619], ["Si", 0.9967, 0.5012, 0.9993], ["Si", 0.1646, 0.8364, 0.9997], ["Si", 0.0062, 0.0045, 0.9986], ["Si", 0.1667, 0.3356, 0.0004], ["Si", 0.3327, 0.6671, 0.9993], ["Si", 0.3362, 0.1698, 0.9992], ["Si", 0.5022, 0.5037, 0.0005], ["Si", 0.6681, 0.8355, 0.9996], ["Si", 0.5, 0.9992, 0.0001], ["Si", 0.667, 0.3346, 0.0002], ["Si", 0.8329, 0.6688, 0.0011], ["Si", 0.8329, 0.1678, 0.0003], ["C", 0.1659, 0.6685, 0.0134], ["C", 0.3338, 0.0019, 0.0139], ["C", 0.1698, 0.1696, 0.0142], ["C", 0.3338, 0.5018, 0.0143], ["C", 0.5004, 0.8332, 0.0142], ["C", 0.501, 0.3356, 0.014], ["C", 0.6671, 0.6698, 0.015], ["C", 0.8362, 0.0019, 0.0134], ["C", 0.6663, 0.167, 0.0145], ["C", 0.8321, 0.5014, 0.0149], ["C", 0.0002, 0.8363, 0.0144], ["C", 0.9993, 0.335, 0.0143], ["Si", 0.1664, 0.6668, 0.0577], ["Si", 0.3333, 0.0002, 0.0579], ["Si", 0.1673, 0.1668, 0.058], ["Si", 0.3334, 0.5003, 0.0582], ["Si", 0.4999, 0.8329, 0.058], ["Si", 0.5, 0.3335, 0.058], ["Si", 0.6665, 0.6673, 0.0584], ["Si", 0.8341, 0.0, 0.0578], ["Si", 0.6665, 0.1665, 0.0582], ["Si", 0.833, 0.4999, 0.0583], ["Si", 0.0001, 0.8341, 0.0581], ["Si", 0.9996, 0.3335, 0.0581], ["C", 0.1667, 0.5, 0.0727], ["C", 0.3333, 0.8333, 0.0727], ["C", 0.1667, 1.0, 0.0727], ["C", 0.3333, 0.3333, 0.0727], ["C", 0.5, 0.6667, 0.0727], ["C", 0.5, 0.1667, 0.0727], ["C", 0.6667, 0.5, 0.0727], ["C", 0.8333, 0.8333, 0.0727], ["C", 0.6667, 1.0, 0.0727], ["C", 0.8333, 0.3333, 0.0727], ["C", 0.0, 0.6667, 0.0727], ["C", 0.0, 0.1667, 0.0727], ["Si", 0.1667, 0.5, 0.1166], ["Si", 0.3333, 0.8333, 0.1166], ["Si", 0.1667, 1.0, 0.1166], ["Si", 0.3333, 0.3333, 0.1166], ["Si", 0.5, 0.6667, 0.1166], ["Si", 0.5, 0.1667, 0.1166], ["Si", 0.6667, 0.5, 0.1166], ["Si", 0.8333, 0.8333, 0.1166], ["Si", 0.6667, 1.0, 0.1166], ["Si", 0.8333, 0.3333, 0.1166], ["Si", 0.0, 0.6667, 0.1166], ["Si", 0.0, 0.1667, 0.1166], ["C", 0.1667, 0.6667, 0.1312], ["C", 0.3333, 0.0, 0.1312], ["C", 0.1667, 0.1667, 0.1312], ["C", 0.3333, 0.5, 0.1312], ["C", 0.5, 0.8333, 0.1312], ["C", 0.5, 0.3333, 0.1312], ["C", 0.6667, 0.6667, 0.1312], ["C", 0.8333, 0.0, 0.1312], ["C", 0.6667, 0.1667, 0.1312], ["C", 0.8333, 0.5, 0.1312], ["C", 0.0, 0.8333, 0.1312], ["C", 0.0, 0.3333, 0.1312], ["Si", 0.1667, 0.6667, 0.1749], ["Si", 0.3333, 0.0, 0.1749], ["Si", 0.1667, 0.1667, 0.1749], ["Si", 0.3333, 0.5, 0.1749], ["Si", 0.5, 0.8333, 0.1749], ["Si", 0.5, 0.3333, 0.1749], ["Si", 0.6667, 0.6667, 0.1749], ["Si", 0.8333, 0.0, 0.1749], ["Si", 0.6667, 0.1667, 0.1749], ["Si", 0.8333, 0.5, 0.1749], ["Si", 0.0, 0.8333, 0.1749], ["Si", 0.0, 0.3333, 0.1749], ["C", 1.0, 0.5, 0.1893], ["C", 0.1667, 0.8333, 0.1893], ["C", 0.0, 0.0, 0.1893], ["C", 0.1667, 0.3333, 0.1893], ["C", 0.3333, 0.6667, 0.1893], ["C", 0.3333, 0.1667, 0.1893], ["C", 0.5, 0.5, 0.1893], ["C", 0.6667, 0.8333, 0.1893], ["C", 0.5, 1.0, 0.1893], ["C", 0.6667, 0.3333, 0.1893], ["C", 0.8333, 0.6667, 0.1893], ["C", 0.8333, 0.1667, 0.1893], ["Si", 1.0, 0.5, 0.2332], ["Si", 0.1667, 0.8333, 0.2332], ["Si", 0.0, 0.0, 0.2332], ["Si", 0.1667, 0.3333, 0.2332], ["Si", 0.3333, 0.6667, 0.2332], ["Si", 0.3333, 0.1667, 0.2332], ["Si", 0.5, 0.5, 0.2332], ["Si", 0.6667, 0.8333, 0.2332], ["Si", 0.5, 1.0, 0.2332], ["Si", 0.6667, 0.3333, 0.2332], ["Si", 0.8333, 0.6667, 0.2332], ["Si", 0.8333, 0.1667, 0.2332], ["C", 0.1667, 0.6667, 0.2478], ["C", 0.3333, 0.0, 0.2478], ["C", 0.1667, 0.1667, 0.2478], ["C", 0.3333, 0.5, 0.2478], ["C", 0.5, 0.8333, 0.2478], ["C", 0.5, 0.3333, 0.2478], ["C", 0.6667, 0.6667, 0.2478], ["C", 0.8333, 0.0, 0.2478], ["C", 0.6667, 0.1667, 0.2478], ["C", 0.8333, 0.5, 0.2478], ["C", 0.0, 0.8333, 0.2478], ["C", 0.0, 0.3333, 0.2478], ["H", 0.1667, 0.6667, 0.2725], ["H", 0.3333, 0.0, 0.2725], ["H", 0.1667, 0.1667, 0.2725], ["H", 0.3333, 0.5, 0.2725], ["H", 0.5, 0.8333, 0.2725], ["H", 0.5, 0.3333, 0.2725], ["H", 0.6667, 0.6667, 0.2725], ["H", 0.8333, 0.0, 0.2725], ["H", 0.6667, 0.1667, 0.2725], ["H", 0.8333, 0.5, 0.2725], ["H", 0.0, 0.8333, 0.2725], ["H", 0.0, 0.3333, 0.2725], ["O", 0.4095, 0.2314, 0.7928], ["Ga", 0.8768, 0.1221, 0.8665], ["Sc", 0.3104, 0.8252, 0.9353], ["O", 0.2213, 0.3828, 0.7984], ["Sc", 0.0053, 0.1775, 0.9333], ["O", 0.9142, 0.7556, 0.8438], ["O", 0.5085, 0.5183, 0.9624], ["Ga", 0.2213, 0.3467, 0.7564], ["O", 0.667, 0.8342, 0.6727], ["O", 0.3344, 0.7896, 0.7273], ["O", 0.8401, 0.9878, 0.8341], ["O", 0.183, 0.4749, 0.7301], ["Ga", 0.4807, 0.2948, 0.8308], ["O", 0.1599, 0.8445, 0.9615], ["Sc", 0.3304, 0.4952, 0.9345], ["O", 0.9709, 0.4911, 0.8446], ["O", 0.6658, 0.5007, 0.7261], ["Ga", 0.1002, 0.4466, 0.8216], ["Sc", 0.6719, 0.0246, 0.8154], ["O", 0.3221, 0.6563, 0.6708], ["O", 0.2688, 0.6133, 0.8373], ["O", 0.028, 0.0233, 0.9605], ["Ga", 0.661, 0.6774, 0.7039], ["Sc", 0.708, 0.312, 0.8745], ["O", 0.8541, 0.6286, 0.7875], ["O", 0.2599, 0.5161, 0.8942], ["Sc", 0.1467, 0.1418, 0.7068], ["Ga", 0.4951, 0.1525, 0.7698], ["O", 0.6663, 0.3458, 0.6736], ["O", 0.685, 0.3201, 0.777], ["O", 0.5796, 0.5627, 0.7902], ["Ga", 0.8786, 0.5799, 0.8279], ["O", 0.9405, 0.9106, 0.785], ["O", 0.4928, 0.8949, 0.8436], ["O", 0.8724, 0.3607, 0.7275], ["O", 0.4736, 0.879, 0.9026], ["Sc", 0.998, 0.3228, 0.6978], ["O", 0.9615, 0.1411, 0.7164], ["O", 0.3565, 0.04, 0.9128], ["O", 0.8532, 0.1559, 0.7847], ["O", 0.9862, 0.4859, 0.6721], ["Ga", 0.6781, 0.4929, 0.7693], ["O", 0.3926, 0.3892, 0.8499], ["O", 0.1438, 0.0849, 0.845], ["O", 0.8397, 0.6684, 0.673], ["O", 0.9955, 0.6743, 0.7292], ["O", 0.3572, 0.6882, 0.7811], ["Ga", 0.8379, 0.3478, 0.9368], ["Ga", 0.0829, 0.9014, 0.862], ["O", 0.3275, 0.3219, 0.726], ["Ga", 0.414, 0.9872, 0.873], ["O", 0.6661, 0.186, 0.9147], ["O", 0.5751, 0.6782, 0.8457], ["Ga", 0.5143, 0.8312, 0.7565], ["Sc", 0.7594, 0.7771, 0.8138], ["Sc", 0.6119, 0.5461, 0.8793], ["O", 0.7761, 0.6799, 0.9062], ["O", 0.141, 0.9568, 0.7253], ["Sc", 0.0692, 0.5105, 0.8876], ["Sc", 0.1512, 0.6386, 0.7549], ["O", 0.3448, 0.1736, 0.9605], ["Ga", 0.6686, 0.9988, 0.6906], ["Ga", 0.8553, 0.3157, 0.7687], ["O", 0.3299, 0.6647, 0.9608], ["Sc", 0.4899, 0.3232, 0.7027], ["O", 0.4948, 0.9893, 0.7848], ["Ga", 0.5118, 0.2203, 0.9315], ["Ga", 0.6691, 0.6774, 0.9401], ["O", 0.8301, 0.1661, 0.9617], ["Ga", 0.9928, 0.8262, 0.6974], ["Sc", 0.3184, 0.8182, 0.8136], ["O", 0.1556, 0.3114, 0.6724], ["O", 0.5013, 0.9923, 0.673], ["Sc", 0.4167, 0.5623, 0.811], ["O", 0.2389, 0.8787, 0.8516], ["O", 0.8162, 0.1619, 0.671], ["O", 0.5052, 0.168, 0.855], ["O", 0.0127, 0.9873, 0.672], ["O", 0.6713, 0.8374, 0.9608], ["O", 0.167, 0.34, 0.9625], ["Ga", 0.0095, 0.8052, 0.7635], ["O", 0.5545, 0.3629, 0.9025], ["O", 0.023, 0.4704, 0.7847], ["Sc", 0.8562, 0.0009, 0.751], ["O", 0.684, 0.4533, 0.8428], ["O", 0.0601, 0.2785, 0.849], ["O", 0.0574, 0.8996, 0.9044], ["O", 0.979, 0.4988, 0.9618], ["O", 0.8641, 0.4831, 0.9039], ["O", 0.8255, 0.674, 0.9634], ["Sc", 0.3263, 0.956, 0.705], ["Sc", 0.6572, 0.9975, 0.9303], ["O", 0.9743, 0.3218, 0.9111], ["O", 0.4985, 0.9883, 0.9621], ["O", 0.5232, 0.5157, 0.6747], ["O", 0.1592, 0.833, 0.6727], ["O", 0.0956, 0.1527, 0.7625], ["O", 0.6628, 0.9829, 0.7317], ["O", 0.5186, 0.6351, 0.9094], ["O", 0.463, 0.1429, 0.7279], ["O", 0.6648, 0.8627, 0.7854], ["O", 0.667, 0.3287, 0.962], ["Ga", 0.2164, 0.2604, 0.8676], ["O", 0.1592, 0.793, 0.7832], ["Sc", 0.8404, 0.498, 0.7022], ["Sc", 0.0416, 0.119, 0.8076], ["Sc", 0.9569, 0.6908, 0.925], ["O", 0.1897, 0.2116, 0.9091], ["O", 0.5165, 0.6785, 0.7281], ["O", 0.8339, 0.035, 0.9045], ["Sc", 0.4339, 0.7048, 0.8737], ["Ga", 0.3446, 0.6245, 0.7095], ["O", 0.1454, 0.6982, 0.9086], ["Ga", 0.1903, 0.0452, 0.9305], ["O", 0.3301, 0.1596, 0.6742], ["O", 0.8353, 0.8157, 0.7234], ["O", 0.7577, 0.1806, 0.8501]]}, "definitions": "The barrier for holes is the channel's valence edge less the insulator's, and that for electrons is the insulator's conduction edge less the channel's. By our own rule, the glass's valence edge passes over one filled level for every 20 anions, which in oxides usually puts it 0.2 to 0.7 eV under the highest, and with nitrogen can put it further. Its conduction edge passes over up to as many empty levels that are spread over fewer than ten atoms.", "run_times": ["r²SCAN and HSE06 on the channel's crystal (8 atoms): 8 s on 16 vCPUs (Intel Xeon).", "melt, quench and vibrations of the glass with PET-MAD, 6 runs (115 atoms): 1,742 to 2,979 s each on 4 vCPUs (AMD EPYC, Intel Xeon).", "r²SCAN relaxation of the glass in the DFT code, 6 runs (115 atoms): 110 to 466 s each on 16 vCPUs (AMD EPYC, Intel Xeon).", "levels of the glass in the DFT code, once with HSE06 and twice with dielectric-dependent PBE0, 6 runs (115 atoms): 327 to 579 s each on 16 vCPUs (AMD EPYC).", "melt and quench of the insulator on the channel with PET-MAD, 10 runs (285 atoms): 1,479 to 2,262 s each on 16 vCPUs (AMD EPYC).", "r²SCAN relaxation of the stack in the DFT code, 10 runs (381 atoms): 180 to 506 s each on 16 vCPUs (AMD EPYC, Intel Xeon)."]}